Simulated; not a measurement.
{"material": "amorphous Ga₆₁Si₂₄In₈Zn₇ oxide", "family": "amorphous oxide semiconductors", "design": {"base": "Ga", "second": "Zn", "second_percent": 7, "third": "In", "third_percent": 8, "fourth": "Si", "fourth_percent": 24}, "nominal_atomic_percent": {"Ga": 23.6, "In": 3.09, "O": 61.32, "Si": 9.28, "Zn": 2.71}, "method": "One cell of this glass, which learned potentials quenched from the melt and DFT then relaxed. One cell's values scatter about the glass's. Springs kept the hot anions from pairing. So fast a quench leaves more disorder than a real glass has, and the composition may really crystallise or unmix. VASP then calculated the cells in r²SCAN+rVV10 at one k-point, without spin. A cell counts as relaxed if no force is over 0.15 eV/Å. A learned potential proposes how the ions follow a strain or a field, and directions in which it slides are pinned. That can leave one cell's modulus a fifth too high. The moduli are Voigt's averages, an upper bound. Neighbours are counted within 1.32 times the cation's usual distance to its three nearest anions, and their means are over the cations. The mean bond length averages each kind of bond's median. The formation energy is from the elements' crystals and molecules, whose runs had their own cutoff and k-meshes, with no correction. The electrons' responses are plain r²SCAN's. The spectrum is of independent electrons on a finer mesh, with the empty bands raised by HSE06's shift. Tauc's line is fitted where α is 30,000 to 200,000 per cm, and no gap is given where it ends well below the cells' lowest transitions. The index is at 633 nm, from ε∞ in a finite field, with that spectrum's dispersion.", "check_against_measurements": {"summary": "Against measurements on dense films and bulk glasses of oxides and oxynitrides, this method's mean error, and its root-mean-square error in a change, were: density 1% low and 5% (45 cases); Young's modulus 18% low and 21% (29 cases); index 1% high and 3% (34 cases); dielectric constant κ 3% low and 37% (76 cases); Tauc gap 13% low and 23% (31 cases, and 1 with no value). Over amorphous materials of all sorts, they were 1% high and 2% for 50 bond lengths, and 1% high and 13% for 53 coordination numbers. No formation energy or thermal conductivity was compared.", "properties": {"density": {"bar": "met", "least_change_taken_as_resolved": "12%"}, "Young's modulus": {"bar": "missed, with an error in a change of 21% (23% among films), against a bar of 11% and 64% for predicting no change", "least_change_taken_as_resolved": "26%"}, "refractive index": {"bar": "missed, with an error in a change of 4.1% among films, against a bar of 3.5% and 19% for predicting no change", "least_change_taken_as_resolved": "7%"}, "dielectric constant κ": {"bar": "missed, with an error in a change of 37% (45% among films), against a bar of 15% and 90% for predicting no change", "least_change_taken_as_resolved": "57%"}, "mean bond length": {"bar": "missed, with an error in a change of 2.7% among films, against a bar of 2% and 22% for predicting no change", "least_change_taken_as_resolved": "4%"}, "mean coordination number": {"bar": "missed, with an error in a change of 13% (15% among films), against a bar of 10% and 69% for predicting no change", "least_change_taken_as_resolved": "17%"}}}, "atoms_in_the_cell": {"Ga": 23, "In": 3, "O": 60, "Si": 9, "Zn": 3}, "density_g_per_cm3": 4.593, "youngs_modulus_gpa": 95.401, "mean_coordination": 4.526, "mean_bond_length_angstrom": 1.868, "formation_energy_ev_per_atom": -2.213, "static_dielectric_constant": 9.787, "refractive_index": 1.794, "bulk_modulus_gpa": 88.347, "shear_modulus_gpa": 36.136, "electronic_dielectric_constant": 3.14, "hse06_gap_between_levels_at_gamma_ev": 3.828, "failures": [], "structure_from_the_learned_potential": {"cubic_cell_side_angstrom": 10.698, "positions_angstrom": {"Ga": [[7.599, 7.54, 6.692], [3.529, 5.613, 7.14], [6.58, 5.382, 7.986], [2.433, 3.01, 6.052], [6.926, 10.03, 1.354], [4.413, 0.506, 6.658], [6.333, 4.994, 2.153], [1.184, 3.735, 8.586], [6.769, 7.315, 10.219], [3.311, 3.467, 3.151], [4.652, 3.342, 8.771], [8.998, 10.368, 8.294], [9.9, 8.702, 5.576], [3.846, 8.521, 8.798], [8.084, 2.131, 2.299], [9.862, 5.835, 3.107], [5.161, 5.397, 4.611], [7.89, 4.495, 5.422], [7.428, 7.807, 3.691], [0.95, 6.141, 1.084], [9.464, 8.419, 1.127], [0.431, 2.419, 3.522], [8.937, 4.331, 0.274]], "In": [[10.013, 1.144, 0.31], [4.152, 5.801, 10.658], [3.256, 0.087, 3.834]], "O": [[9.028, 2.744, 10.075], [2.173, 3.32, 1.74], [6.344, 3.674, 4.508], [3.237, 1.237, 0.615], [3.812, 4.557, 5.653], [10.074, 9.887, 4.271], [4.136, 10.023, 2.118], [0.824, 7.879, 5.971], [2.974, 9.596, 10.287], [1.999, 8.409, 8.345], [4.681, 5.319, 8.554], [0.629, 3.082, 6.895], [9.939, 2.282, 2.117], [8.645, 7.429, 5.099], [6.758, 7.239, 8.355], [6.586, 6.147, 3.548], [8.788, 9.073, 7.05], [4.807, 1.499, 8.528], [8.493, 5.956, 9.994], [9.619, 1.196, 7.525], [5.808, 1.371, 5.874], [10.499, 4.759, 9.123], [4.115, 7.497, 7.09], [2.937, 3.541, 7.847], [10.186, 5.03, 1.403], [7.595, 3.802, 1.593], [7.012, 1.395, 3.514], [4.041, 9.673, 5.478], [6.252, 8.244, 5.563], [5.446, 10.562, 10.646], [6.118, 5.873, 0.562], [10.1, 1.886, 4.907], [0.985, 6.326, 2.982], [10.172, 10.228, 9.703], [6.511, 3.659, 8.612], [0.227, 7.69, 0.351], [7.965, 0.77, 1.03], [2.192, 5.77, 10.579], [4.86, 7.747, 10.119], [9.245, 4.624, 4.244], [1.374, 2.562, 10.033], [4.533, 4.789, 2.792], [3.962, 3.552, 10.495], [1.753, 5.872, 7.41], [7.316, 0.452, 8.787], [10.43, 9.98, 1.697], [6.664, 9.198, 2.88], [4.987, 9.877, 8.055], [4.4, 2.009, 3.681], [1.332, 0.808, 3.155], [6.477, 5.599, 6.119], [8.554, 3.219, 6.61], [1.803, 9.13, 3.442], [8.562, 5.748, 7.388], [1.839, 3.386, 4.299], [8.903, 7.33, 2.505], [2.898, 1.232, 5.927], [4.013, 7.11, 4.586], [7.794, 8.7, 0.246], [10.406, 7.271, 8.336]], "Si": [[5.907, 2.091, 4.439], [2.651, 2.704, 0.335], [4.647, 8.171, 5.669], [9.921, 2.328, 6.408], [3.852, 10.462, 0.633], [5.743, 0.269, 9.051], [9.52, 5.946, 8.682], [0.506, 10.068, 3.153], [1.106, 7.345, 7.495]], "Zn": [[8.011, 2.469, 8.443], [1.072, 9.077, 9.992], [2.095, 7.367, 4.127]]}}, "structure_relaxed_by_dft": {"cubic_cell_side_angstrom": 10.667, "positions_angstrom": {"Ga": [[7.582, 7.507, 6.667], [3.526, 5.59, 7.134], [6.556, 5.368, 7.979], [2.408, 3.013, 6.048], [6.893, 10.011, 1.336], [4.385, 0.508, 6.656], [6.329, 4.959, 2.159], [1.179, 3.747, 8.586], [6.762, 7.282, 10.199], [3.292, 3.477, 3.151], [4.635, 3.335, 8.778], [8.976, 10.322, 8.266], [9.874, 8.678, 5.535], [3.848, 8.478, 8.774], [8.071, 2.111, 2.296], [9.831, 5.83, 3.105], [5.138, 5.397, 4.593], [7.865, 4.48, 5.4], [7.413, 7.797, 3.676], [0.953, 6.103, 1.072], [9.448, 8.416, 1.095], [0.429, 2.461, 3.49], [8.913, 4.31, 0.26]], "In": [[10.003, 1.148, 0.286], [4.142, 5.785, 0.017], [3.242, 0.097, 3.836]], "O": [[9.018, 2.731, 10.01], [2.124, 3.321, 1.755], [6.326, 3.669, 4.461], [3.198, 1.224, 0.666], [3.807, 4.529, 5.644], [10.012, 9.861, 4.219], [4.129, 9.972, 2.133], [0.839, 7.851, 5.93], [2.972, 9.577, 10.25], [2.002, 8.381, 8.307], [4.665, 5.313, 8.566], [0.612, 3.102, 6.887], [9.919, 2.284, 2.084], [8.643, 7.37, 5.073], [6.732, 7.236, 8.329], [6.582, 6.131, 3.541], [8.754, 9.041, 7.005], [4.78, 1.487, 8.512], [8.454, 5.968, 9.974], [9.632, 1.168, 7.494], [5.773, 1.388, 5.867], [10.465, 4.771, 9.142], [4.117, 7.465, 7.064], [2.931, 3.527, 7.847], [10.148, 5.012, 1.403], [7.573, 3.768, 1.574], [7.007, 1.368, 3.521], [4.031, 9.646, 5.469], [6.246, 8.218, 5.525], [5.425, 10.546, 10.628], [6.116, 5.836, 0.564], [10.089, 1.877, 4.882], [0.999, 6.298, 2.975], [10.149, 10.177, 9.674], [6.491, 3.641, 8.609], [0.242, 7.658, 0.333], [7.954, 0.77, 1.007], [2.185, 5.703, 10.517], [4.847, 7.725, 10.12], [9.229, 4.58, 4.22], [1.352, 2.536, 10.016], [4.507, 4.798, 2.759], [3.944, 3.529, 10.507], [1.738, 5.842, 7.393], [7.297, 0.442, 8.756], [10.43, 9.974, 1.661], [6.641, 9.189, 2.875], [4.981, 9.834, 8.035], [4.39, 2.006, 3.65], [1.336, 0.832, 3.144], [6.444, 5.579, 6.106], [8.512, 3.184, 6.582], [1.793, 9.117, 3.444], [8.531, 5.719, 7.373], [1.826, 3.416, 4.301], [8.887, 7.331, 2.484], [2.867, 1.228, 5.911], [3.997, 7.09, 4.561], [7.776, 8.693, 0.222], [10.364, 7.266, 8.288]], "Si": [[5.891, 2.081, 4.421], [2.623, 2.69, 0.361], [4.641, 8.147, 5.644], [9.896, 2.315, 6.383], [3.837, 10.427, 0.652], [5.725, 0.262, 9.03], [9.486, 5.946, 8.668], [0.506, 10.063, 3.131], [1.103, 7.322, 7.46]], "Zn": [[7.979, 2.447, 8.407], [1.085, 9.054, 9.962], [2.066, 7.354, 4.143]]}}, "run_times": ["melt and quench on the learned potential PET-MAD-S 1.6 (with VASP's single points, to correct its pressure), 6 runs (96 to 98 atoms): 1,970 to 3,401 s each on 16 vCPUs (AMD EPYC, Intel Xeon).", "r²SCAN+rVV10 relaxation in VASP, 6 runs (96 to 98 atoms): 657 to 4,514 s each on 16 vCPUs (AMD EPYC, Intel Xeon).", "r²SCAN response to a field in VASP, 4 runs (96 to 98 atoms): 941 to 2,400 s each on 16 vCPUs (AMD EPYC, Intel Xeon).", "r²SCAN+rVV10 force constants in VASP, 4 runs (96 to 98 atoms): 1,223 to 1,534 s each on 16 vCPUs (AMD EPYC, Intel Xeon).", "r²SCAN+rVV10 elastic constants in VASP, 6 runs (96 to 98 atoms): 1,931 to 4,830 s each on 16 vCPUs (AMD EPYC, Intel Xeon).", "HSE06 levels in VASP, 4 runs (96 to 98 atoms): 314 to 437 s each on 16 vCPUs (AMD EPYC).", "r²SCAN optical spectrum in VASP, 4 runs (96 to 98 atoms): 1,167 to 2,805 s each on 16 vCPUs (AMD EPYC, Intel Xeon)."]}